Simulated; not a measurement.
{"formula": "NiPt2", "space_group": "Pnma", "property": "orbital make-up of the electronic states", "method": {"name": "r²SCAN, with Löwdin's projections of the states", "program": "our DFT code", "known_error": "In our tests on 61 crystals, our DFT code and VASP agreed within 0.05 eV on a centre and 1 point on a share nine times in ten, but another choice of orbitals often changes a share by 10 to 60% of itself, and typically moves a centre by 0.1 eV, or by 0.3 for an early metal's d and 0.7 for a metal's p."}, "notes": ["Our DFT code projects the states on free atoms' orbitals, made orthogonal by Löwdin's method, and our own script averages over energy, so counts and shares are approximate.", "A shell's centre is the mean energy of the middle 80% of its filled states, over all its element's atoms, and its marks are the means around their 10% and 90% points. Its count includes its share of the bonds, so a formally empty shell has one too.", "Energies are from the Fermi level, and states are counted down to −12 eV. A shell may have gaps between its marks, so its centre is a mean and needn't be a level. Weight in a distant band can pull a mark far out, and the centre too.", "Densities of states are of both spins, and are converged to about 5%, except beside narrow peaks and in dips. Those at the Fermi level are averaged over about 0.1 eV, so beside a steep edge they take in its tail.", "The rest of the states lies in shells that aren't named, such as most elements' outer s, or in no orbital, as between the atoms. Most metals' empty p shells aren't projected on, so their neighbours' counts and shares take in part of that weight.", "These states are calculated without spin–orbit coupling, which would split Pt 5d.", "The remaining notes are on the crystal's structure and ground state.", "r²SCAN can give a metal moments that are too large, or that the real one lacks, and can choose the wrong order."], "caution": "The crystal's structure or ground state is in some doubt; see the notes after the results.", "structure": {"cell": {"a": 5.41, "b": 3.86, "c": 8.048}, "sites": [["Ni", "4c", 0.1316, 0.25, 0.0867], ["Pt", "4c", 0.1084, 0.25, 0.7624], ["Pt", "4c", 0.1338, 0.25, 0.4187]], "relaxed_in": "r²SCAN", "starting_structure": "a calculated one from the Alexandria database"}, "values": {"filled_shells": {"Ni 3d": {"electrons_per_atom": 8.7, "centre_eV": -2.24, "lower_mark_eV": -4.5, "upper_mark_eV": -0.7}, "Pt 5d": {"electrons_per_atom": 9.0, "centre_eV": -3.54, "lower_mark_eV": -6.1, "upper_mark_eV": -0.9}}, "states_at_the_fermi_level_per_eV_per_atom": 0.89, "mean_states_per_eV_per_atom_in_ranges_from_the_fermi_level": {"−1.5 to 0 eV": 1.46, "−0.3 to 0 eV": 1.0, "0 to 0.3 eV": 0.86, "0 to 1.5 eV": 0.61}, "shares_at_the_fermi_level_percent": {"Pt 5d": 52, "Ni 3d": 37, "the rest": 11}, "states_at_the_fermi_level_per_eV_per_atom_of_its_element": {"Ni 3d": 1.0, "Pt 5d": 0.69}}, "ground_state": {"method": "r²SCAN", "program": "our DFT code", "energy_above_hull_meV_per_atom": 23, "magnetic_order": "ferromagnetic"}, "notes_on_the_results": {"notes": ["Within 1.5 eV of the Fermi level the density of states, per eV and atom and averaged over about 0.1 eV, is highest (1.83) at −1.45 eV. Within 1.5 eV of the Fermi level it is lowest (0.27) at +1.35 eV.", "The remaining notes are on the crystal's structure and ground state.", "The crystal lies 23 meV per atom above another structure of this formula, one from Alexandria in space group I4/mmm."]}, "run_times": {"this_property": ["Our DFT code, r²SCAN single point with density of states (12 atoms, 315 k-points, 1,632-point k-mesh for the density of states, spin-polarised): 4.8 min on 16 vCPUs (AMD EPYC)."]}}